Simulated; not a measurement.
{"formula": "BaCaSb4", "space_group": "Pm", "property": "electric field gradients and quadrupole couplings", "method": {"name": "r²SCAN+rVV10", "program": "dft", "known_error": "These runs use's own PAW data, which differ from the ground state's."}, "notes": ["The gradients are for atoms at rest. Vzz is the tensor's principal value of largest size. A coupling is the size of eQVzz/h, for the isotope's tabulated quadrupole moment Q (Stone, IAEA, INDC(NDS)-0833, 2021). A site's number counts its element's sites in the structure's order.", "Spin–orbit coupling is left out, which can move the gradients at and beside Sb. In our tests it moved some heavy elements' by next to nothing, and Bi's in Bi₂Se₃ by over half."], "caution": "Some of these results are doubtful; see the notes after them.", "values": {"sites": {"Ba": {"Vzz_1e21_V_per_m2": -2.57, "asymmetry": 0.7, "isotope": "137Ba", "quadrupole_coupling_size_MHz": 14.6, "highest_NQR_line_MHz": 7.89}, "Ca": {"Vzz_1e21_V_per_m2": 0.98, "asymmetry": 0.57, "isotope": "43Ca", "quadrupole_coupling_size_MHz": 0.963, "highest_NQR_line_MHz": 0.199}, "Sb1": {"Vzz_1e21_V_per_m2": -46.5, "asymmetry": 0.26, "Vzz_axis": "at 90° to its shortest bond (to Sb)", "isotope": "121Sb", "quadrupole_coupling_size_MHz": 610, "highest_NQR_line_MHz": 181}, "Sb2": {"Vzz_1e21_V_per_m2": -53.4, "asymmetry": 0.06, "Vzz_axis": "at 89° to its shortest bond (to Sb)", "isotope": "121Sb", "quadrupole_coupling_size_MHz": 701, "highest_NQR_line_MHz": 210}, "Sb3": {"Vzz_1e21_V_per_m2": -40.4, "asymmetry": 0.14, "Vzz_axis": "at 89° to its shortest bond (to Sb)", "isotope": "121Sb", "quadrupole_coupling_size_MHz": 531, "highest_NQR_line_MHz": 159}, "Sb4": {"Vzz_1e21_V_per_m2": -35.8, "asymmetry": 0.35, "Vzz_axis": "at 89° to its shortest bond (to Sb)", "isotope": "121Sb", "quadrupole_coupling_size_MHz": 470, "highest_NQR_line_MHz": 138}}}, "structure": {"cell": {"a": 4.88, "b": 4.291, "c": 9.515, "beta": 104.35}, "sites": [["Ba", "1a", 0, 0, 0], ["Ca", "1b", 0.1317, 0.5, 0.4329], ["Sb", "1a", 0.3671, 0, 0.7179], ["Sb", "1a", 0.601, 0, 0.3536], ["Sb", "1b", 0.5706, 0.5, 0.1421], ["Sb", "1b", 0.7432, 0.5, 0.6797]], "relaxed_in": "r²SCAN+rVV10", "starting_structure": "a calculated one from the Open Quantum Materials Database"}, "ground_state": {"method": "r²SCAN+rVV10", "program": "dft", "energy_above_hull_meV_per_atom": 20, "magnetic_order": "none"}, "notes_on_the_results": {"notes": ["By Löwdin's projections in the DFT code, Sb1's p orbital along the axis of Vzz holds 1.48 electrons, and the two across it 0.98 each on average; Sb2's p orbital along the axis of Vzz holds 1.53 electrons, and the two across it 0.96 each on average; Sb3's p orbital along the axis of Vzz holds 1.47 electrons, and the two across it 1.05 each on average. These counts move charge from anions to cations, so they compare only between sites with like neighbours, and to about 0.03 electron. In our tests such counts followed large changes of a gradient, but not always those of about 10%.", "At Ba and Ca, a coarser mesh of k-points may change the gradient by up to a quarter, or by 0.04 × 10²¹ V/m² where it is small.", "The remaining notes are on the crystal's structure and ground state.", "The ground state's bands, in r²SCAN+rVV10, touch or overlap only slightly, and that functional can close a real gap."]}, "run_times": {"this_property": ["r²SCAN+rVV10 single point with electric field gradients (6 atoms, 2,040 k-points): 2.0 min on 4 vCPUs (Intel Xeon).", "r²SCAN+rVV10 single point with electric field gradients on a coarser k-mesh as a check (6 atoms, 1,040 k-points): 1.7 min on 4 vCPUs (Intel Xeon).", "r²SCAN+rVV10 single point (6 atoms, 224 k-points): 34 s on 4 vCPUs (AMD EPYC).", "Together these used 17 vCPU-minutes."]}}